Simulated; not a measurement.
{"formula": "Mg14MnTiO16", "space_group": "Pmmm", "property": "Bader charges", "method": {"name": "r²SCAN+U (U = 1.7 eV on Mn and 1.4 eV on Ti), with Bader's analysis of the density", "program": "our DFT code", "known_error": "In our tests on over 100 crystals, our DFT code's and VASP's mean charges of an element differed by 0.01 e in the median, and by about 0.3 e at most, in perchlorates, where our DFT code's match a calculation with all the electrons."}, "notes": ["Sites are numbered by element in the order of the structure's list, and are given only where an element's atoms differ by 0.05 e or more.", "A Bader charge is not an oxidation state: in a salt it's usually smaller, and in an alloy it also counts how the atoms share the space.", "Our own script averages the atoms' charges, and gives any maximum of the density on a bond between two like atoms of a non-metal or metalloid to those atoms.", "The remaining notes are on the crystal's structure and ground state.", "In our tests on oxides, the gap in r²SCAN with a U missed measured ones by 0.5 eV on average, and was about as often too wide as too narrow.", "r²SCAN+U can choose the wrong magnetic order, or give one to a crystal that really has none."], "caution": "The crystal's structure or ground state is in some doubt; see the notes after the results.", "structure": {"cell": {"a": 4.236, "b": 8.473, "c": 8.514}, "sites": [["Mg", "1a", 0, 0, 0], ["Mg", "1e", 0, 0.5, 0], ["Mg", "2o", 0.5, 0.2502, 0], ["Mg", "2p", 0.5, 0.2476, 0.5], ["Mg", "2s", 0.5, 0, 0.2469], ["Mg", "2t", 0.5, 0.5, 0.2473], ["Mg", "4u", 0, 0.2509, 0.2471], ["Mn", "1c", 0, 0, 0.5], ["Ti", "1g", 0, 0.5, 0.5], ["O", "1b", 0.5, 0, 0], ["O", "1d", 0.5, 0, 0.5], ["O", "1f", 0.5, 0.5, 0], ["O", "1h", 0.5, 0.5, 0.5], ["O", "2m", 0, 0.2493, 0], ["O", "2n", 0, 0.2511, 0.5], ["O", "2q", 0, 0, 0.2418], ["O", "2r", 0, 0.5, 0.2387], ["O", "4v", 0.5, 0.2497, 0.2511]], "relaxed_in": "r²SCAN+U (U = 1.7 eV on Mn and 1.4 eV on Ti)", "starting_structure": "a calculated one from the Materials Project"}, "values": {"mean_charges_e": {"Mg": 1.74, "Mn": 1.46, "Ti": 1.52, "O": -1.71}, "charges_of_unlike_sites_e": {"O1": -1.74, "O2": -1.65, "O3": -1.74, "O4": -1.66, "O5": -1.74, "O6": -1.65, "O7": -1.7, "O8": -1.72, "O9": -1.74}, "mean_basin_volumes_Å3": {"Mg": 4.5, "Mn": 8.9, "Ti": 9.5, "O": 14.0}}, "ground_state": {"method": "r²SCAN+U", "program": "our DFT code", "energy_above_hull_meV_per_atom": 63, "magnetic_order": "antiferromagnetic"}, "notes_on_the_results": {"notes": ["The remaining notes are on the crystal's structure and ground state.", "The lowest calculated mixture of competing phases rests on the fitted energy of Mn, with which that metal's compounds are usually off by 0.1 eV for each of its atoms, and seldom by over 0.3. Alloys and other metal-rich compounds of Mn are left out in r²SCAN+U, and one of them might lower the mixture."]}, "run_times": {"this_property": ["Our DFT code, r²SCAN+U single point with Bader charges (64 atoms, 72 k-points, spin-polarised): 2.3 min on 16 vCPUs (Intel Xeon)."]}}